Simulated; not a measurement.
{"formula": "Y2RuSnSi", "space_group": "C2/m", "property": "plasma frequency and Fermi velocity", "method": {"name": "r²SCAN", "program": "The DFT code and BoltzTraP2 26.3.1", "known_error": "In our tests on 28 metals, its plasma frequencies missed the measured ones by 13% in the median and were mostly too high, most of all in the magnets Fe and FeSn, at 1.7 and 2.6 times the measured."}, "notes": ["BoltzTraP2 interpolated the bands from 707 irreducible k-points. The sums over the Fermi surface are at 300 K, without spin–orbit coupling. The plasma frequency is Drude's, unscreened. All electrons are taken to have one mean free path λ, which isn't calculated. Correlations that make electrons heavier are left out."], "values": {"plasma_frequency_eV": 2.18, "rms_fermi_velocity_1e5_m_per_s": 2.75, "resistivity_times_mean_free_path_1e-16_ohm_m2": 30.7, "lowest_plasma_frequency_eV": 1.62, "highest_plasma_frequency_eV": 2.58, "resistivity_times_mean_free_path_along_best_axis_1e-16_ohm_m2": 22.0, "resistivity_times_mean_free_path_along_worst_axis_1e-16_ohm_m2": 56.9}, "structure": {"cell": {"a": 10.949, "b": 4.286, "c": 10.606, "beta": 118.43}, "sites": [["Y", "4i", 0.0011, 0, 0.1579], ["Y", "4i", 0.1889, 0, 0.6252], ["Ru", "4i", 0.2642, 0, 0.1156], ["Sn", "4i", 0.4799, 0, 0.6284], ["Si", "4i", 0.346, 0, 0.9375]], "relaxed_in": "r²SCAN", "starting_structure": "a calculated one from the Open Quantum Materials Database"}, "ground_state": {"method": "r²SCAN", "program": "dft", "energy_above_hull_meV_per_atom": 54, "magnetic_order": "none"}, "notes_on_the_results": {"notes": ["The plasma frequency is 2.58 eV along b, 2.22 at 3° from a and 1.62 at 3° from the normal to the ab plane, with a root mean square of 2.18. On their own k-mesh, these sums have 0.53 states per eV and atom at the Fermi level.", "The resistivity times λ is 22.0 × 10⁻¹⁶ Ω m² along b, 28.7 at 2° from a and 56.9 at 2° from the normal to the ab plane, with a harmonic mean of 30.7."]}, "run_times": {"this_property": ["r²SCAN single point with band energies, 5 runs (10 atoms, 240 k-points): from 13 s (bands at 128 k-points) to 21 s (bands at 320 k-points) on 16 vCPUs (AMD EPYC), summing to 96 s.", "BoltzTraP2, band interpolation and Boltzmann transport, 3 runs (10 atoms): from 3 s (5 bands, 128 irreducible k-points) to 5 s (6 bands, 707 irreducible k-points) on 4 vCPUs (AMD EPYC), summing to 11 s.", "Together these used 26 vCPU-minutes."]}}